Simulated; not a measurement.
{"formula": "Tm", "space_group": "P6_3/mmc", "property": "relaxed structure and ground state", "method": {"name": "BEEF-vdW", "program": "VASP 6.6.1", "in_general": "The crystal is relaxed with density functional theory in VASP, a plane-wave PAW code, using BEEF-vdW, a nonlocal van der Waals functional that was trained on molecules, solids and surfaces, with spin. DFT starts from a learned potential's guess (PET-MAD or PET-OMat) where that lies near the starting structure, and from the starting structure too where the guess goes far. A few collinear magnetic orders are tried wherever a moment survives, and the relaxation keeps the starting symmetry unless such an order lowers it. All this is at 0 K, for perfectly ordered crystals, without zero-point energy, spin–orbit coupling or a Hubbard U. VASP gives the energies, forces and stresses, and our own optimiser moves the atoms and the cell, with the stress corrected for the finite cutoff.", "caveats": ["Holding 4f in the core can leave false steps in formation energy against La and Lu, which keep it in the valence. We haven't measured them in BEEF-vdW. A frozen 4f shell overstates the lanthanides' contraction. In our r²SCAN tests against measured cells, insulators' volumes were typically 2% too large with Pr or Nd and 1 to 2% too small with Dy to Tm, against 0.5% too large with Y, La or Lu.", "Our PAW files hold the 4f electrons of Tm in the core, as those of a trivalent ion, so its 4f moments and levels are left out unless a method treats that shell by name."]}, "notes": ["Tm is calculated as trivalent, with its 4f electrons held in the core, so their moment and levels are left out.", "Holding 4f in the core can leave false steps in formation energy against La and Lu, which keep it in the valence. We haven't measured them in BEEF-vdW. A frozen 4f shell overstates the lanthanides' contraction. In our r²SCAN tests against measured cells, insulators' volumes were typically 2% too large with Pr or Nd and 1 to 2% too small with Dy to Tm, against 0.5% too large with Y, La or Lu."], "values": {"volume_Å3_per_atom": 30.21, "density_g_per_cm3": 9.29, "formation_energy_eV_per_atom": 0.0, "band_gap_eV": 0.0, "magnetic_order_without_4f_moments": "none"}, "structure": {"cell": {"a": 3.553, "c": 5.526}, "sites": [["Tm", "2c", "1/3", "2/3", 0.25]], "relaxed_in": "BEEF-vdW", "starting_structure": "a measured one from the Crystallography Open Database", "before_relaxation": {"space_group": "P6_3/mmc", "cell": {"a": 3.543, "c": 5.571}, "sites": [["Tm", "2c", "1/3", "2/3", 0.25]]}}, "measured": ["Measured at an unlisted temperature: a = 3.543 Å and c = 5.571 Å (Harris and Raynor, Journal of the Less-Common Metals 17, 336, 1969; COD 1540058). The relaxed volume is 0.2% smaller."], "notes_on_the_results": {"notes": ["Relaxed Tm: space group P6_3/mmc, 2 atoms in the primitive cell, 30.21 Å³ per atom, 9.29 g/cm³", "Neighbours: Tm has 12 Tm (6 at 3.44 and 6 at 3.55 Å) [anticuboctahedron].", "Formation energy: 0.000 eV per atom, from hcp Tm (space group P6_3/mmc).", "Magnetism: no moments. No lower state came from starting with parallel or opposed spins. Tm's 4f moment is left out, since its 4f electrons are held in the core.", "Band gap (BEEF-vdW): none, so it is a metal. The density of states at the Fermi level, averaged over about 0.1 eV, is 1.71 per eV per atom."]}, "run_times": {"this_calculation": ["VASP, BEEF-vdW single point, 7 runs (light settings): from 6 s (2 atoms, 756 k-points) to 78 s (4 atoms, 378 k-points, spin-polarised) on 16 vCPUs, summing to 3.2 min.", "The learned potential PET-OMat, finite-difference Hessian to precondition DFT's relaxation, 2 runs (2 atoms): 12 to 14 s each on 4 vCPUs (AMD EPYC).", "VASP, BEEF-vdW relaxation, 2 runs (2 atoms): 31 s (847 k-points, 3 steps) and 74 s (2,250 k-points, 4 steps) on 16 vCPUs (Intel Xeon).", "VASP, BEEF-vdW single point with band energies (2 atoms, 847 k-points, bands at 174 k-points): 21 s on 16 vCPUs (Intel Xeon).", "Together these used 87 vCPU-minutes."]}}